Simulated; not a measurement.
{"formula": "Y2Cu2Zn", "space_group": "P4/mbm", "property": "orbital make-up of the electronic states", "method": {"name": "r²SCAN, with Löwdin's projections of the states", "program": "our DFT code", "known_error": "In our tests on 61 crystals, our DFT code and VASP agreed within 0.05 eV on a centre and 1 point on a share nine times in ten, but another choice of orbitals often changes a share by 10 to 60% of itself, and typically moves a centre by 0.1 eV, or by 0.3 for an early metal's d and 0.7 for a metal's p."}, "notes": ["Our DFT code projects the states on free atoms' orbitals, made orthogonal by Löwdin's method, and our own script averages over energy, so counts and shares are approximate.", "A shell's centre is the mean energy of the middle 80% of its filled states, over all its element's atoms, and its marks are the means around their 10% and 90% points. Its count includes its share of the bonds, so a formally empty shell has one too.", "In our tests against measurement (in arXiv:1505.05245 and arXiv:2007.11150), r²SCAN put the d states of Zn and Cd 1.6 to 3.2 eV too high.", "Energies are from the Fermi level, and states are counted down to −12 eV, or −17 for Y 4d and Zn 3d. A shell may have gaps between its marks, so its centre is a mean and needn't be a level. Weight in a distant band can pull a mark far out, and the centre too.", "Densities of states are of both spins, and are converged to about 5%, except beside narrow peaks and in dips. Those at the Fermi level are averaged over about 0.1 eV, so beside a steep edge they take in its tail.", "The rest of the states lies in shells that aren't named, such as most elements' outer s, or in no orbital, as between the atoms. Most metals' empty p shells aren't projected on, so their neighbours' counts and shares take in part of that weight.", "The d shell of Y is wide enough to take in part of the neighbours' states, so its weight in the filled states and at the Fermi level can be too high."], "values": {"filled_shells": {"Y 4d": {"electrons_per_atom": 2.4, "centre_eV": -2.01, "lower_mark_eV": -4.6, "upper_mark_eV": -0.2}, "Cu 3d": {"electrons_per_atom": 9.7, "centre_eV": -3.47, "lower_mark_eV": -4.1, "upper_mark_eV": -2.9}, "Zn 3d": {"electrons_per_atom": 10.0, "centre_eV": -7.0, "lower_mark_eV": -7.1, "upper_mark_eV": -6.9}}, "states_at_the_fermi_level_per_eV_per_atom": 0.86, "mean_states_per_eV_per_atom_in_ranges_from_the_fermi_level": {"−1.5 to 0 eV": 0.52, "−0.3 to 0 eV": 0.76, "0 to 0.3 eV": 0.93, "0 to 1.5 eV": 0.7}, "shares_at_the_fermi_level_percent": {"Y 4d": 60, "Cu 3d": 4, "the rest": 36}, "states_at_the_fermi_level_per_eV_per_atom_of_its_element": {"Y 4d": 1.3, "Cu 3d": 0.081, "Zn 3d": 0.008}}, "structure": {"cell": {"a": 7.279, "c": 3.772}, "sites": [["Y", "4g", 0.1802, 0.6802, 0], ["Cu", "4h", 0.3807, 0.8807, 0.5], ["Zn", "2b", 0, 0, 0.5]], "relaxed_in": "r²SCAN", "starting_structure": "a calculated one from the Alexandria database"}, "ground_state": {"method": "r²SCAN", "program": "our DFT code", "energy_above_hull_meV_per_atom": 51, "magnetic_order": "none"}, "notes_on_the_results": {"notes": ["Within 1.5 eV of the Fermi level the density of states, per eV and atom and averaged over about 0.1 eV, is highest (0.98) at +0.15 eV. Within 1.5 eV of the Fermi level it is lowest (0.33) at −1.30 eV.", "The remaining notes are on the crystal's structure and ground state.", "Another structure of this formula, one from Alexandria in space group Immm, lies 28 meV per atom below the crystal."]}, "run_times": {"this_property": ["Our DFT code, r²SCAN single point with density of states (10 atoms, 250 k-points, 1,377-point k-mesh for the density of states): 18 s on 16 vCPUs (AMD EPYC)."]}}